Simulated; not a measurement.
{"formula": "Nb6MnGa2", "space_group": "P-62m", "property": "magnetic ground state among collinear orders", "method": {"name": "r²SCAN", "program": "dft", "known_error": "On metals of V to Ni other than oxides and halides in our tests, it told rightly whether a magnet has a net moment or is an antiferromagnet in 82 of 96, made strong magnets' net moments 14% too large on average, and gave moments to 13 of 22 that have no magnetic order. Its competing phases and elements may have used any of our builds. Put on one zero, their energies agreed within 0.13 meV per atom in nine of ten, but about one magnetic run in fifty ended in another state."}, "notes": ["The moments are spins alone, and a site's is that within a sphere whose radius is about 0.4 of its atom's shortest bond.", "A label such as Nb2 counts that element's sites, in the structure's order.", "Moments that are too large can reverse the polarisation's sign, as they do in iron.", "In our tests r²SCAN made most magnetic metals' net moments too large, a few by over half. A weak moment can be several times too large, and even a large one may not be real."], "caution": "Some of these results are doubtful; see the notes after them.", "values": {"magnetic_order": "ferromagnetic", "kind_of_order_is_decided_in_this_method": true, "net_moment_μB_per_formula_unit": 0.59, "magnetisation_T": 0.045, "site_moments_μB": {"Nb2": -0.17, "Mn": 1.27}, "spin_polarisation_at_fermi_level_percent": -15, "list_of_orders": [{"order": "parallel spins (1.0 μB on Mn)", "energy_meV_per_magnetic_atom": -7.1}, {"order": "spins opposed in 2/3 of the Mn–Mn pairs at 7.25 Å (0.9 μB on Mn)", "energy_meV_per_magnetic_atom": -5.1}, {"order": "no moments", "energy_meV_per_magnetic_atom": 0}]}, "structure": {"cell": {"a": 7.235, "c": 3.327}, "sites": [["Nb", "3f", 0.4134, 0, 0], ["Nb", "3g", 0.7444, 0, 0.5], ["Mn", "1a", 0, 0, 0], ["Ga", "2d", "1/3", "2/3", 0.5]], "relaxed_in": "r²SCAN", "starting_structure": "a calculated one from the Alexandria database"}, "ground_state": {"method": "r²SCAN", "program": "dft", "energy_above_hull_meV_per_atom": 68}, "notes_on_the_results": {"notes": ["By their coarse meshes of k-points, the list's energies can be several meV off.", "The polarisation is averaged over about 0.1 eV, and is negative since it favours the minority spin.", "This is the lowest state found from 11 collinear starts. The list's distances and energies, per Mn, are from rougher runs with fewer k-points, on the structure relaxed from parallel spins. With the two compared states relaxed and with the full k-points, the best other state lies 5.6 meV per Mn higher."]}}